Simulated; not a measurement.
{"property": "formation energy and charge levels of a defect in a 2D semiconductor or insulator", "host": "monolayer WSe₂ (2H)", "formula": "WSe2", "defect": "an adatom of Se", "symbol": "Se_ad", "series": ["Adatoms on monolayer WSe₂, with what is put in changing", "Monolayers with Se as an adatom, with the host changing", "Se_ad in monolayer WSe₂, with the biaxial strain changing"], "method": "Plane-wave PAW DFT in our DFT code, on a free-standing monolayer that repeats only in its plane, with no symmetry and no vibrations. r²SCAN+rVV10 made 74 rough relaxations in a cell of 48 sites at one k-point, from different sites, remade bonds, random moves and net spins, and from the lowest neutral shapes among 120 relaxations in the learned potential PET-MAD and in another. r²SCAN+rVV10 relaxed the lowest few at each charge in the main cell of 108 sites at Γ, and HSE06, which has no dispersion here, relaxed the lowest few of those, and each charge's shape at the next. r²SCAN+rVV10 also tried HSE06's lowest. rev-vdW-DF2 relaxed only r²SCAN+rVV10's lowest, or failing that HSE06's. Each of these three functionals has its own lattice, which is held. Forces were brought under 0.025 eV/Å. The charges from −2 to +2 were tried. The screened hybrid is a single point on HSE06's structure. It is r²SCAN with a share of exact exchange that follows the sheet's calculated screening, from 6% at short range to 100% at long range. Spin–orbit coupling is only in the values that name it, which are single points with any moment along the normal. Each listed charge's lowest state in the main cell was tested by our DFT code's search for lower electronic states. A charged cell is corrected to a lone defect by our own form of the dielectric-slab correction (after Komsa and others, Phys. Rev. X 4, 031044), with r²SCAN+rVV10's static polarisabilities and the far atoms' potentials. The large cell has 243 sites.", "lab_check_and_known_error": "This kind missed its lab check for levels, sites and ionisation energies, and passed it for the type of doping. The levels were measured by tunnelling in Mo and W dichalcogenides on substrates, while these sheets are free, and are themselves uncertain by 0.1 to 0.35 eV. With spin–orbit shifts added, HSE06's one-electron levels missed 21 measured depths by 0.30 eV on average (14% of the gap, against a mark of 10%), mostly by being shallower, and ordered 87% of clearly different pairs rightly. Its charge transition levels missed 12 by 0.29 eV (15%), the screened hybrid's by 0.27 (14%), and both ordered only 55% rightly. HSE06 had the measured type of doping in 24 of 26 cases, and the site, shape or spin in 10 of 14, some of them measured on thicker crystals, and two hosts' ionisation energies missed by 3% on average. Before doubtful measurements were set aside those were 25 of 29, 10 of 15 and, for three hosts, 6%. No formation energy was checked against a measurement. In r²SCAN+rVV10, and mostly in Mo and W dichalcogenides, a cell about twice as large moved formation energies and levels by 0.02 eV on average (under 1% of the mean energy or gap), though a shallow carrier's can move by 0.2. In that functional VASP repeated 49 formation energies to 0.02 eV on average (0.7% of their mean size), and 99 levels to under 0.01 eV (0.3% of the gap). In 59 cases from across this kind, a search with three times the starts found an HSE06 state that was over 0.1 eV lower (4% of a typical gap) at 10 of 195 charges, by up to 0.85 eV, though at none in a Mo or W dichalcogenide.", "definitions": "A defect counts as named while its guests stay near their sites and no other atom leaves its own by most of a bond. Other defects of the same atoms, such as swaps, weren't searched in full. Charge transition levels are thermodynamic, between the lowest shapes and spins found at each charge, and include the weakly screened energy of charging a sheet in vacuum. Of the band gaps, only the screened hybrid's and G₀W₀'s have that energy too, so a level just beyond another method's edge (a negative depth) can be inside a free sheet's gap. The screened hybrid's depths can be a few tenths of an eV too large, as its gap is mostly wider than G₀W₀'s and lacks spin–orbit coupling. A substrate or a dielectric would narrow the gap, and make donors and acceptors shallower. A carrier spreads over the cell if its mean weight on the outer half of the atoms is over 60% of that on all. A charge that is only such a carrier isn't counted, and a method that doesn't hold a charge has no value for its levels. A defect that is positive at mid-gap acts as a donor, and one that is negative as an acceptor, while a neutral one may still be a deep trap. There two charges are given where a level lies within 0.1 eV, and a neutral defect's spread carrier counts as given up. The screening length is 2π times the in-plane polarisability. One-electron levels are Kohn–Sham eigenvalues above that method's valence band, aligned by the far atoms with no charge correction. They're among the ten bands on either side of the last filled one, less those that spread over the cell. Without spin or spin–orbit coupling each holds two electrons. HSE06's solid reservoirs have r²SCAN+rVV10's cells, which are scaled to its own minimum unless they hold layers, chains or molecules. In a limit that is rich in one of the host's elements, the monolayer sets the other's, and no further compound is considered. A method in which the monolayer is unstable against its elements has no such limits. Heights count from the bent sheet, and nearest atoms are in Å from the defect's middle, with z along the normal. Moments are Hirshfeld's. A small v is a vacancy.", "notes": ["At the charge +2, r²SCAN+rVV10 didn't hold a further hole at the defect.", "At the charge +1, r²SCAN+rVV10 didn't hold a further hole at the defect.", "In HSE06 the level to the charge -2 lies well inside the conduction band, and isn't listed.", "In the screened hybrid the charge -1 is stable over less than 0.15 eV, which is within the method's error."], "host_values": {"lattice_constants_Å": {"HSE06": [3.287], "r²SCAN+rVV10": [3.299], "rev-vdW-DF2": [3.304]}, "bonds_in_HSE06_Å": {"W–Se": [2.52]}, "band_gap_eV": {"HSE06": 2.08, "screened hybrid": 2.58, "r²SCAN+rVV10": 1.7, "rev-vdW-DF2": 1.6, "r²SCAN+rVV10 with spin–orbit coupling": 1.41, "G₀W₀ from r²SCAN, on HSE06's structure": 2.35}, "valence_band_from_the_vacuum_eV": {"HSE06": -5.47, "screened hybrid": -5.77, "r²SCAN+rVV10": -5.34, "rev-vdW-DF2": -5.31, "r²SCAN+rVV10 with spin–orbit coupling": -5.09}, "static_screening_length_in_r²SCAN+rVV10_Å": 44.1, "formation_energy_eV_per_formula_unit": {"HSE06": -1.94, "r²SCAN+rVV10": -1.62, "rev-vdW-DF2": -1.48}}, "formation_energy_when_neutral_eV": {"from solid Se (P3_121)": {"HSE06": 1.43, "r²SCAN+rVV10": 1.44, "rev-vdW-DF2": 1.43, "r²SCAN+rVV10 in the large cell": 1.43}, "W-rich": {"HSE06": 2.4, "r²SCAN+rVV10": 2.25, "rev-vdW-DF2": 2.17}, "Se-rich": {"HSE06": 1.43, "r²SCAN+rVV10": 1.44, "rev-vdW-DF2": 1.43}}, "energy_released_as_the_free_neutral_atom_joins_the_sheet_eV": {"HSE06": 0.94, "r²SCAN+rVV10": 1.26, "rev-vdW-DF2": 1.39, "r²SCAN+rVV10 in the large cell": 1.27}, "charge_with_the_Fermi_level_at_mid_gap": {"HSE06": "0", "screened hybrid": "0", "r²SCAN+rVV10": "0", "rev-vdW-DF2": "0"}, "charges_stable_within_the_gap": {"HSE06": [0], "screened hybrid": [0, -1]}, "charge_transition_levels": [{"transition": "(0/-1)", "from_the_vacuum_eV": {"HSE06": -3.21, "screened hybrid": -3.32, "r²SCAN+rVV10": -3.38, "rev-vdW-DF2": -3.54, "r²SCAN+rVV10 with spin–orbit coupling": -3.38, "r²SCAN+rVV10 in the large cell": -3.4}, "above_the_valence_band_eV": {"HSE06": 2.26, "screened hybrid": 2.45, "r²SCAN+rVV10": 1.96, "rev-vdW-DF2": 1.77, "r²SCAN+rVV10 with spin–orbit coupling": 1.71, "r²SCAN+rVV10 in the large cell": 1.94}, "below_the_conduction_band_eV": {"HSE06": -0.19, "screened hybrid": 0.13, "r²SCAN+rVV10": -0.26, "rev-vdW-DF2": -0.17, "r²SCAN+rVV10 with spin–orbit coupling": -0.29, "r²SCAN+rVV10 in the large cell": -0.24}}], "agreement_of_the_methods": "HSE06, r²SCAN+rVV10 and rev-vdW-DF2 agree on the sign of the formation energy from the elements, and span 0.01 eV, or 1% of the largest. HSE06, screened hybrid, r²SCAN+rVV10 and rev-vdW-DF2 agree on its charge at mid-gap. From the vacuum, the 4 functionals' (0/-1) levels span 0.33 eV, or 16% of HSE06's gap.", "states": [{"charge": 0, "method": "HSE06", "net_spin_μB": 0, "structure": "One Se lies 2.16 Å beyond the sheet's outer plane of atoms, in line with a site of Se along the normal, with 1 Se at 2.24 Å.", "Bader_charges_e": ["Se -0.27"], "one_electron_levels_in_the_gap_eV": {"HSE06": [], "r²SCAN+rVV10 with spin–orbit coupling": []}, "nearest_atoms": ["Se 0.00 0.00 3.81", "Se 0.00 0.00 1.57", "Se -1.65 2.85 1.67", "Se 1.65 2.85 1.67", "Se -3.29 0.00 1.67", "Se -1.64 -2.85 1.67", "Se 1.65 -2.85 1.67", "Se 3.29 0.00 1.66"]}, {"charge": -1, "method": "HSE06", "net_spin_μB": 1, "structure": "One Se lies 2.41 Å beyond the sheet's outer plane of atoms, in line with a site of Se along the normal, with 1 Se at 2.37 Å.", "largest_moments_μB": ["Se 0.34", "Se 0.07", "W 0.07", "W 0.07", "W 0.07"], "Bader_charges_e": ["Se -0.49"], "one_electron_levels_in_the_gap_eV": {"HSE06": ["0.24 (×2): up, filled, 78% on Se, 22% on W", "1.56: up, filled, 62% on Se, 38% on W", "0.36 (×2): down, filled, 84% on Se, 16% on W"], "r²SCAN+rVV10 with spin–orbit coupling": ["0.07: filled", "0.18: filled", "0.28: filled", "1.15: filled"]}, "charge_correction_eV": 0.91, "nearest_atoms": ["Se 0.00 0.00 4.07", "Se 0.00 0.00 1.70", "Se -1.63 -2.84 1.66", "Se 1.64 -2.84 1.66", "Se -3.27 0.01 1.66", "Se -1.64 2.84 1.66", "Se 3.28 0.01 1.66", "Se 1.64 2.84 1.66"]}], "run_times": ["r²SCAN+rVV10 single point in our DFT code (48 atoms): 18 s on 4 vCPUs (AMD EPYC).", "r²SCAN+rVV10 rough relaxations of the search, up to eight in turn, in our DFT code, 14 runs (49 atoms): 42 to 2,474 s each on 4 vCPUs (AMD EPYC, Intel Xeon).", "relaxations with a learned potential, and not DFT (49 atoms): 4 s on one shared H100.", "relaxations with the learned potential PET-MAD, and not DFT (49 atoms): 137 s on 16 vCPUs (AMD EPYC).", "r²SCAN+rVV10 single point in our DFT code, 5 runs (108 to 109 atoms): 33 to 84 s each on 16 vCPUs (AMD EPYC).", "r²SCAN+rVV10 relaxation in our DFT code, 9 runs (109 atoms): 45 to 581 s each on 16 vCPUs (AMD EPYC, Intel Xeon).", "HSE06 single point in our DFT code (108 atoms): 14 s on one H200.", "HSE06 relaxation in our DFT code, 5 runs (109 atoms): 155 to 1,002 s each on 16 vCPUs (AMD EPYC).", "HSE06 relaxation in our DFT code, 4 runs (109 atoms): 18 to 23 s each on one H100.", "HSE06 search for a lower electronic state in our DFT code, 2 runs (109 atoms): 1,061 to 1,363 s each on 16 vCPUs (AMD EPYC).", "r²SCAN+rVV10 search for a lower electronic state in our DFT code, 3 runs (109 atoms): 175 to 393 s each on 16 vCPUs (AMD EPYC).", "screened hybrid single point in our DFT code (108 atoms): 24 s on one H100.", "screened hybrid single point with a search for a lower electronic state in our DFT code (109 atoms): 1,436 s on 16 vCPUs (AMD EPYC).", "rev-vdW-DF2 single point in our DFT code (108 atoms): 27 s on 16 vCPUs (AMD EPYC).", "rev-vdW-DF2 relaxation with a search for a lower electronic state in our DFT code, 3 runs (109 atoms): 48 to 119 s each on 16 vCPUs (AMD EPYC).", "r²SCAN+rVV10 spin–orbit single point in our DFT code (108 atoms): 14 s on one H100.", "r²SCAN+rVV10 spin–orbit single point with a search for a lower electronic state in our DFT code, 3 runs (109 atoms): 315 to 457 s each on 32 vCPUs (AMD EPYC).", "r²SCAN+rVV10 single point in our DFT code (243 atoms): 13 s on one H200.", "r²SCAN+rVV10 relaxation in our DFT code, 3 runs (244 atoms): 85 to 270 s each on 32 vCPUs (AMD EPYC, Intel Xeon).", "screened hybrid single point with a search for a lower electronic state in our DFT code, in which at least one calculation stopped for want of memory (109 atoms): 1,263 s on 16 vCPUs (AMD EPYC).", "screened hybrid single point with a search for a lower electronic state in our DFT code (109 atoms): 2,795 s on 60 vCPUs (AMD EPYC).", "HSE06 search for a lower electronic state in our DFT code (109 atoms): 61 s on one H100.", "screened hybrid single point with a search for a lower electronic state in our DFT code (109 atoms): 1,962 s on 32 vCPUs (Intel Xeon)."]}